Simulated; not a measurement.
{"formula": "Sc2SeBr2", "space_group": "R-3m", "property": "orbital make-up of the electronic states", "method": {"name": "r²SCAN+rVV10, with Löwdin's projections of the states", "program": "our DFT code", "known_error": "In our tests on 61 crystals, our DFT code and VASP agreed within 0.05 eV on a centre and 1 point on a share nine times in ten, but another choice of orbitals often changes a share by 10 to 60% of itself, and typically moves a centre by 0.1 eV, or by 0.3 for an early metal's d and 0.7 for a metal's p."}, "notes": ["Our DFT code projects the states on free atoms' orbitals, made orthogonal by Löwdin's method, and our own script averages over energy, so counts and shares are approximate.", "A shell's centre is the mean energy of the middle 80% of its filled states, over all its element's atoms, and its marks are the means around their 10% and 90% points. Its count includes its share of the bonds, so a formally empty shell has one too.", "Energies are from the Fermi level, and states are counted down to −17 eV. A shell may have gaps between its marks, so its centre is a mean and needn't be a level. Weight in a distant band can pull a mark far out, and the centre too.", "Densities of states are of both spins, and are converged to about 5%, except beside narrow peaks and in dips. Those at the Fermi level are averaged over about 0.1 eV, so beside a steep edge they take in its tail.", "The rest of the states lies in shells that aren't named, such as most elements' outer s, or in no orbital, as between the atoms. Most metals' empty p shells aren't projected on, so their neighbours' counts and shares take in part of that weight.", "The d shell of Sc is wide enough to take in part of the neighbours' states, so its weight in the filled states and at the Fermi level can be too high.", "These states are calculated without spin–orbit coupling, which would split Br 4p and Se 4p."], "values": {"filled_shells": {"Sc 3d": {"electrons_per_atom": 1.9, "centre_eV": -3.21, "lower_mark_eV": -7.6, "upper_mark_eV": -0.2}, "Se 4p": {"electrons_per_atom": 4.7, "centre_eV": -5.64, "lower_mark_eV": -7.0, "upper_mark_eV": -4.4}, "Br 4p": {"electrons_per_atom": 5.4, "centre_eV": -5.3, "lower_mark_eV": -6.5, "upper_mark_eV": -4.4}}, "states_at_the_fermi_level_per_eV_per_atom": 0.47, "mean_states_per_eV_per_atom_in_ranges_from_the_fermi_level": {"−1.5 to 0 eV": 0.27, "−0.3 to 0 eV": 0.35, "0 to 0.3 eV": 0.46, "0 to 1.5 eV": 1.07}, "shares_at_the_fermi_level_percent": {"Sc 3d": 90, "Br 4p": 4, "Se 4p": 1, "the rest": 5}, "states_at_the_fermi_level_per_eV_per_atom_of_its_element": {"Sc 3d": 1.05, "Se 4p": 0.033, "Br 4p": 0.041}}, "structure": {"cell": {"a": 3.84, "c": 28.24}, "sites": [["Sc", "6c", 0, 0, 0.3844], ["Se", "3a", 0, 0, 0], ["Br", "6c", 0, 0, 0.2227]], "relaxed_in": "r²SCAN+rVV10", "starting_structure": "a calculated one from the Alexandria database"}, "ground_state": {"method": "r²SCAN+rVV10", "program": "our DFT code", "energy_above_hull_meV_per_atom": 0, "magnetic_order": "none"}, "notes_on_the_results": {"notes": ["Within 1.5 eV of the Fermi level the density of states, per eV and atom and averaged over about 0.1 eV, is highest (2.44) at +1.40 eV. Unaveraged, it is under 0.002, as in a gap or a very light band, from about −3.64 to −1.39 eV."]}, "run_times": {"this_property": ["Our DFT code, r²SCAN+rVV10 single point with density of states (5 atoms, 11×11×11 k-mesh, 20×20×20 k-mesh for the density of states): 21 s on 16 vCPUs (Intel Xeon)."]}}